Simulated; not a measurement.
{"formula": "Na5I4Br", "space_group": "I4/mmm", "property": "spin–orbit splittings at the band edges", "method": {"name": "r²SCAN with spin–orbit coupling", "program": "dft", "known_error": "In our tests on 11 semiconductors with no atom heavier than tellurium, r²SCAN's split-off energies were typically 5% under the measured ones (in Carrier and Wei, arXiv:cond-mat/0403409), while its gaps are usually too narrow, and its spin splittings have had only one test against measurement (Sakano et al., arXiv:1205.3005)."}, "notes": ["The bands, and so the gap, were made self-consistent with spin–orbit coupling, with no atom moved.", "The crystal has an inversion, which with time reversal keeps every level twofold, so no band's spins are split.", "The remaining notes are on the crystal's structure and ground state.", "The gap of a halide in r²SCAN+rVV10 is typically 25 to 35% too narrow, by our tests.", "With spin–orbit coupling a gap in r²SCAN+rVV10 is usually too narrow, so it needn't be nearer the real one than the gap without."], "caution": "Some of these results are doubtful; see the notes after them.", "structure": {"cell": {"a": 4.467, "c": 31.474}, "sites": [["Na", "2a", 0, 0, 0], ["Na", "4e", 0, 0, 0.2001], ["Na", "4e", 0, 0, 0.4057], ["I", "4e", 0, 0, 0.0981], ["I", "4e", 0, 0, 0.3017], ["Br", "2b", 0, 0, 0.5]], "relaxed_in": "r²SCAN+rVV10", "starting_structure": "a calculated one from the Alexandria database"}, "values": {"r²SCAN_gap_without_the_coupling_eV": 4.5, "r²SCAN_gap_with_the_coupling_eV": 4.17, "valence_top_at": "Γ", "conduction_bottom_at": "Γ", "valence_spin_splitting_meV": 0, "valence_spin_splitting_coefficient_α_eV_Å": 0, "conduction_spin_splitting_meV": 0, "conduction_spin_splitting_coefficient_α_eV_Å": 0}, "ground_state": {"method": "r²SCAN+rVV10", "program": "dft", "energy_above_hull_meV_per_atom": 11, "magnetic_order": "none"}, "notes_on_the_results": {"notes": ["Without the coupling, the valence edge at Γ has three levels within 64 meV. With it, the second pair of levels there lies 55 meV lower than the first, and the third 285 meV lower. The closest fit to one threefold level has a split-off energy of 252 meV. That doesn't count as a value, since without the coupling another level lies only 207 meV beyond them, and may be among those pairs.", "Without the coupling, the conduction edge isn't a threefold level that lies clear of the other bands, so it gets no split-off energy."]}, "run_times": {"this_property": ["r²SCAN single point, 2 runs (10 atoms): 5 s (25 k-points) and 8 s (144 k-points) on 4 vCPUs.", "r²SCAN single point with band energies, 4 runs (10 atoms, 25 k-points): from 5 s (bands at 4 k-points) to 11 s (bands at 49 k-points) on 4 vCPUs (AMD EPYC), summing to 29 s.", "r²SCAN+SOC single point with band energies (10 atoms, 25 k-points, with a search for the band edges over many further k-points): 8 s on 16 vCPUs (AMD EPYC).", "Together these used 4.9 vCPU-minutes."]}}